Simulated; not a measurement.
{"formula": "Na2CaMgBi2", "space_group": "Pmc2_1", "property": "electric field gradients and quadrupole couplings", "method": {"name": "r²SCAN+rVV10", "program": "dft", "known_error": "In our tests on 74 crystals, 83 quadrupole couplings of various elements lay typically 10% from the measured ones, and within 25% four times in five, though small ones can be far off."}, "notes": ["The gradients are for atoms at rest. Vzz is the tensor's principal value of largest size. A coupling is the size of eQVzz/h, for the isotope's tabulated quadrupole moment Q (Stone, IAEA, INDC(NDS)-0833, 2021, and for Bi arXiv:2503.19488). A site's number counts its element's sites in the structure's order. The gradients are calculated with harder PAW data than usual, which can change the gradients at elements other than Bi by about a tenth.", "Spin–orbit coupling is left out, which can move the gradients at and beside Bi. In our tests it moved some heavy elements' by next to nothing, and Bi's in Bi₂Se₃ by over half.", "The remaining notes are on the crystal's structure and ground state.", "The ground state's two gaps alone don't show whether spin–orbit coupling has inverted the bands.", "Without spin–orbit coupling, the gap in r²SCAN+rVV10 of a compound of Pb, Bi or Po can be far wider than the real one, as it is in PbTe and Bi₂Te₃.", "With spin–orbit coupling a gap in r²SCAN+rVV10 is usually too narrow, unless the bands are inverted, so it needn't be nearer the real one than the gap without."], "caution": "Some of these results are doubtful; see the notes after them.", "structure": {"cell": {"a": 4.781, "b": 9.22, "c": 7.907}, "sites": [["Na", "2a", 0, 0.1682, 0], ["Na", "2b", 0.5, 0.0806, 0.3183], ["Ca", "2a", 0, 0.4437, 0.3647], ["Mg", "2b", 0.5, 0.3126, 0.7042], ["Bi", "2a", 0, 0.159, 0.6007], ["Bi", "2b", 0.5, 0.381, 0.0794]], "relaxed_in": "r²SCAN+rVV10", "starting_structure": "a calculated one, made by putting other elements into a structure from the Materials Project or the Crystallography Open Database and relaxing it with the learned potential PET-OMat"}, "values": {"sites": {"Na1": {"Vzz_1e21_V_per_m2": -0.45, "asymmetry": 0.83, "isotope": "23Na", "quadrupole_coupling_size_MHz": 1.13, "highest_NQR_line_MHz": 0.624}, "Na2": {"Vzz_1e21_V_per_m2": 0.23, "asymmetry": 0.15, "isotope": "23Na", "quadrupole_coupling_size_MHz": 0.583, "highest_NQR_line_MHz": 0.292}, "Ca": {"Vzz_1e21_V_per_m2": 0.85, "asymmetry": 0.3, "isotope": "43Ca", "quadrupole_coupling_size_MHz": 0.838, "highest_NQR_line_MHz": 0.178}, "Mg": {"Vzz_1e21_V_per_m2": 0.83, "asymmetry": 0.9, "isotope": "25Mg", "quadrupole_coupling_size_MHz": 3.99, "highest_NQR_line_MHz": 1.07}, "Bi1": {"Vzz_1e21_V_per_m2": -17.7, "asymmetry": 0.03, "Vzz_axis": "at 87° to its shortest bond (to Mg)", "isotope": "209Bi", "quadrupole_coupling_size_MHz": 180, "highest_NQR_line_MHz": 30.1}, "Bi2": {"Vzz_1e21_V_per_m2": 17.2, "asymmetry": 0.97, "Vzz_axis": "at 14° to its shortest bond (to Mg)", "isotope": "209Bi", "quadrupole_coupling_size_MHz": 175, "highest_NQR_line_MHz": 26.9}}}, "ground_state": {"method": "r²SCAN+rVV10", "program": "dft", "energy_above_hull_meV_per_atom": 0, "magnetic_order": "none"}, "notes_on_the_results": {"notes": ["By Löwdin's projections, Bi1's p orbital along the axis of Vzz holds 1.60 electrons, and the two across it 1.55 each on average; Bi2's p orbital along the axis of Vzz holds 1.51 electrons, and the two across it 1.53 each on average. These counts move charge from anions to cations, so they compare only between sites with like neighbours, and to about 0.03 electron. In our tests an imbalance of under 0.2 electron followed the gradient poorly.", "Where the asymmetry is near 1, Vzz's sign and axis say little."]}, "run_times": {"this_property": ["r²SCAN+rVV10 single point with electric field gradients (12 atoms, 108 k-points, 800 eV cutoff): 2.6 min on 4 vCPUs (Intel Xeon).", "r²SCAN+rVV10 single point (12 atoms, 108 k-points): 65 s on 4 vCPUs (Intel Xeon).", "Together these used 15 vCPU-minutes."]}}